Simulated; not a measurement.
{"molecule": "Ru(acac)(cod)", "what": "How (acetylacetonato)(1,5-cyclooctadiene)ruthenium ionises, takes up an electron and breaks into ions, in the gas", "formula": "C13H19O2Ru", "ligands": {"acac": "acetylacetonato", "cod": "1,5-cyclooctadiene"}, "about": "Each species is calculated as one molecule in vacuum, in its lowest form found. Molecules are chosen to fill series, and some have never been made.", "series": ["The ions of M(acac)(cod), in the gas", "The ions of Ru(acac)ₙ(cod), in the gas", "Ions by the loss of acac from M(acac)(cod), in the gas", "Ions by the loss of cod from M(acac)(cod), in the gas", "Ions by the loss of cod from Ru(acac)ₙ(cod), in the gas"], "method": {"program": "PySCF 2.15.1, with density fitting. Our own code converges most of its orbitals, by direct minimisation, moves the atoms, and does some of its sums in a faster order.", "structures": "Relaxed in ωB97X-D3(BJ) and def2-TZVP (def2-SVP on C and H past 12 atoms), with core potentials beyond Kr, and with diffuse s and p functions for an anion. Differences of its forces gave the harmonic vibrations. Hirshfeld's charges and spins rest on spherical, spin-restricted Hartree–Fock atoms in their ground configurations, with fractional fillings.", "search": "A neutral's shapes, conformers and spins were searched with the learned potential OrbMol-v2, and then with DFT. Each ion was relaxed in its likely spins, first in def2-SVP, from the neutral's structure, from forms that the potential proposed and, with up to 8 atoms, from stretched and bent ones. It's the lowest form that any start reached, even if its bonds changed. Other isomers weren't searched for, and may lie lower.", "energies": "Differences of single points on those structures, with all electrons and scalar relativity (X2C), in x2c-TZVPPall with diffuse s, p and d functions (on H, x2c-TZVPall with a diffuse s). Each electronic state is the lowest found in ωB97X-D3(BJ), and the other methods start from it. Open shells are unrestricted, and so is a singlet where that was found to lower it. The main method is ωB97M-V, whose VV10 term is added after convergence, and B2GP-PLYP is a double hybrid. Each species has the spin that is lowest in ωB97M-V, unless all three other functionals put another lower. PBE0, and r²SCAN more so, tend to spread a hole or an extra electron too widely, which makes such ions too stable. An anion counts only if it holds its electron, in ωB97M-V and at its own structure, since the energy of one that doesn't depends on the basis.", "shared_terms": "Every method's value includes the same spin–orbit shift, from two-component X2C with Boettger's screening, in a split-valence basis, with 30% exact and 70% non-collinear Slater exchange, whose spin part is scaled where a transition metal's spin would otherwise change. In tests that scaling itself lowered a state by up to 0.14 eV (2% of an ionisation energy), and which states had it isn't recorded. The shift can also miss much of a degenerate level's lowering, which matters most in small radicals of heavy metals. Adiabatic values and thresholds are for 0 K, with the same unscaled zero-point energies. Vertical ones have none. An affinity is positive where the anion lies below the neutral.", "neutrals_whose_search_was_refined_in_PBE0-D3(BJ)_in_dft": ["Ru(acac)(cod)", "Ru(cod)", "acac", "Ru(acac)", "cod"]}, "checks_against_measurements": ["On 24 measured vertical ionisation energies of transition metals' compounds (d⁰ and d¹⁰ halides and oxides, metallocenes and two carbonyls), ωB97M-V is off by a mean of 0.22 eV (2.3%), which passes the limit of 5% that was set beforehand, as do its trends. It had no case like this one, so this counts as unchecked.", "On 23 measured adiabatic ionisation energies of transition metals' compounds (small oxides, carbonyls, Cp compounds and three monofluorides), ωB97M-V is off by a mean of 0.22 eV (2.9%), which passes the limit of 5% that was set beforehand, as do its trends. It had no case like this one, so this counts as unchecked.", "On 36 measured adiabatic electron affinities of transition metals' compounds (mostly oxides and carbonyls, with only two halides), ωB97M-V is off by a mean of 0.20 eV (9.8%), which passes the limit of 12% that was set beforehand, as do its trends. It had no case like this one, so this counts as unchecked.", "On 14 measured vertical detachment energies (two thirds of them of metal halides' closed-shell anions), ωB97M-V is off by a mean of 0.13 eV (2.7%), but that is too few to judge. It gave no value for 1 more. Its mean signed error is -2.0%, and its largest is 0.22 eV. Its differences between related molecules are 17% off, and 5 of the 5 that are clearly not zero have the right sign. The other methods' mean errors are PBE0-D3(BJ) 11.1% on 14, r²SCAN-D4 15.0% on 14, B2GP-PLYP-D3(BJ) 5.4% on 14, CCSD(T) 1.2% on 14.", "On 16 measured thresholds of dissociative ionisation (of halomethanes, three hydrides and three carbonyls), ωB97M-V is off by a mean of 0.25 eV (2.1%), which passes the limit of 3% that was set beforehand, as do its trends. It had no case like this one, so this counts as unchecked.", "Vertical affinities and the other thresholds have no check of their own."], "check_of_the_search": "120 of these molecules, of up to 25 atoms, were drawn at random and calculated again from other starts, with twice the search. Of 63 main-group ones, 59 kept their ionisation energies and adiabatic affinity within 0.05 eV (about 0.5% of an ionisation energy), and in 1 a value changed by over 0.2 eV or only one search found the ion. Of 57 with a transition metal, 54 kept their ionisation energies and adiabatic affinity within 0.05 eV (about 0.5% of an ionisation energy), and in none a value changed by over 0.2 eV or only one search found the ion.", "check_in_a_second_code": "Psi4 1.11 repeated ωB97M-V's single points for 56 small molecules drawn at random, from its own first guess and with no search for the electronic state. Of 99 adiabatic ionisation energies and affinities, 88 agree within 0.02 eV (about 0.2% of an ionisation energy, or 1% of an affinity), and 9 differ by over 0.1 eV. In 8 of those Psi4's total energies are the higher, as they would be if it stopped in a higher state. The median difference is 0.3 meV. ", "doubts": ["Some of these results are doubtful; see the notes after them."], "ionisation": {"vertical_ionisation_energy": {"eV": {"ωB97M-V": 6.79, "PBE0-D3(BJ)": 6.61, "r²SCAN-D4": 6.5, "B2GP-PLYP-D3(BJ)": 6.86}, "agreement": "They agree on its sign, and span 0.36 eV (5% of ωB97M-V's).", "of_which_eV": {"spin–orbit": 0.0}}, "adiabatic_ionisation_energy": {"eV": {"ωB97M-V": 6.48, "PBE0-D3(BJ)": 6.36, "r²SCAN-D4": 6.29, "B2GP-PLYP-D3(BJ)": 6.62}, "agreement": "They agree on its sign, and span 0.33 eV (5% of ωB97M-V's).", "of_which_eV": {"zero-point": 0.02, "spin–orbit": -0.01}}, "the_ion's_relaxation_from_the_neutral's_structure_in_ωB97M-V_eV": -0.32, "the_orbital_that_is_emptied_in_ωB97M-V": {"percent_on": {"Ru 4d": 88, "O 2p": 4}, "rms_radius_Å": 1.3, "without_that_electron_it_is_a": "triplet"}}, "attachment": {"vertical_electron_affinity": {"eV": {"ωB97M-V": 0.91, "PBE0-D3(BJ)": 0.88, "r²SCAN-D4": 0.98, "B2GP-PLYP-D3(BJ)": 1.27}, "agreement": "They agree on its sign, and span 0.39 eV (43% of ωB97M-V's).", "of_which_eV": {"spin–orbit": 0.0}}, "adiabatic_electron_affinity": {"eV": {"ωB97M-V": 1.08, "PBE0-D3(BJ)": 1.02, "r²SCAN-D4": 1.1, "B2GP-PLYP-D3(BJ)": 1.35}, "agreement": "They agree on its sign, and span 0.33 eV (31% of ωB97M-V's).", "of_which_eV": {"zero-point": 0.1, "spin–orbit": 0.0}}, "anion's_vertical_detachment_energy": {"eV": {"ωB97M-V": 1.16, "PBE0-D3(BJ)": 1.08, "r²SCAN-D4": 1.15, "B2GP-PLYP-D3(BJ)": 1.42}, "agreement": "They agree on its sign, and span 0.34 eV (29% of ωB97M-V's).", "of_which_eV": {"spin–orbit": 0.0}}, "the_ion's_relaxation_from_the_neutral's_structure_in_ωB97M-V_eV": -0.06, "the_extra_electron's_orbital_in_the_relaxed_anion_in_ωB97M-V": {"percent_on": {"Ru 4d": 86, "Ru 5s": 7}, "rms_radius_Å": 1.3, "without_that_electron_it_is_a": "doublet"}}, "breaking": {"a_threshold_is": "The least energy that an electron has to bring, for two parts at rest in their lowest forms. An ion can appear later than that, since no barrier or rate of breaking is calculated, and attachment happens only at the molecule's resonances, which aren't calculated either. A negative threshold means that the step gives out energy. To break a bond into neutrals or an ion pair, an electron usually has to excite the molecule first, which can take several eV more than the energy given. Only the breaks that are listed were calculated, and another, such as one within a ligand or the loss of H2 or HX, may need less.", "breaks": [{"parts": [{"species": "Ru(cod)", "name": "(1,5-cyclooctadiene)ruthenium", "spins": {"Ru(cod)": "singlet", "Ru(cod)⁺": "doublet", "Ru(cod)⁻": "doublet"}, "in_ωB97M-V_eV": {"adiabatic ionisation energy": 6.08, "adiabatic electron affinity": 0.03}}, {"species": "acac", "name": "the neutral radical of the acetylacetonato ligand", "spins": {"acac": "doublet", "acac⁺": "singlet", "acac⁻": "singlet"}, "in_ωB97M-V_eV": {"adiabatic ionisation energy, to acac⁺ (rearranged)": 8.28, "adiabatic electron affinity": 2.71}, "notes": ["acac⁺ has 1 new O–C contact at a bonding distance (1.54 Å).", "In the search's def2-SVP, the lowest form with the neutral's bonds is a triplet 1.3 eV higher, which may not be a minimum."]}], "thresholds": [{"bond dissociation energy at 0 K": "Ru(acac)(cod) → Ru(cod) + acac", "eV": {"ωB97M-V": 4.26, "PBE0-D3(BJ)": 4.15, "r²SCAN-D4": 4.32, "B2GP-PLYP-D3(BJ)": 4.18}, "agreement": "They agree on its sign, and span 0.17 eV (4% of ωB97M-V's).", "of_which_eV": {"zero-point": -0.16, "spin–orbit": 0.0}}, {"dissociative ionisation": "e⁻ + Ru(acac)(cod) → Ru(cod)⁺ + acac + 2 e⁻", "eV": {"ωB97M-V": 10.34, "PBE0-D3(BJ)": 10.21, "r²SCAN-D4": 10.41, "B2GP-PLYP-D3(BJ)": 10.52}, "agreement": "They agree on its sign, and span 0.31 eV (3% of ωB97M-V's).", "of_which_eV": {"zero-point": -0.12, "spin–orbit": 0.0}, "dissociation_energy_of_Ru(acac)(cod)⁺_into_these_in_ωB97M-V_eV": 3.86}, {"dissociative ionisation": "e⁻ + Ru(acac)(cod) → Ru(cod) + acac⁺ (rearranged) + 2 e⁻", "eV": {"ωB97M-V": 12.54, "PBE0-D3(BJ)": 12.52, "r²SCAN-D4": 12.74, "B2GP-PLYP-D3(BJ)": 12.5}, "agreement": "They agree on its sign, and span 0.24 eV (2% of ωB97M-V's).", "of_which_eV": {"zero-point": -0.14, "spin–orbit": 0.0}, "dissociation_energy_of_Ru(acac)(cod)⁺_into_these_in_ωB97M-V_eV": 6.06}, {"dissociative attachment": "e⁻ + Ru(acac)(cod) → Ru(cod)⁻ + acac", "eV": {"ωB97M-V": 4.23, "PBE0-D3(BJ)": 4.01, "r²SCAN-D4": 4.13, "B2GP-PLYP-D3(BJ)": 4.07}, "agreement": "They agree on its sign, and span 0.22 eV (5% of ωB97M-V's).", "of_which_eV": {"zero-point": -0.19, "spin–orbit": 0.0}, "dissociation_energy_of_Ru(acac)(cod)⁻_into_these_in_ωB97M-V_eV": 5.31}, {"dissociative attachment": "e⁻ + Ru(acac)(cod) → Ru(cod) + acac⁻", "eV": {"ωB97M-V": 1.55, "PBE0-D3(BJ)": 1.47, "r²SCAN-D4": 1.61, "B2GP-PLYP-D3(BJ)": 1.37}, "agreement": "They agree on its sign, and span 0.24 eV (15% of ωB97M-V's).", "of_which_eV": {"zero-point": -0.15, "spin–orbit": 0.0}, "dissociation_energy_of_Ru(acac)(cod)⁻_into_these_in_ωB97M-V_eV": 2.62}, {"ion pair": "e⁻ + Ru(acac)(cod) → Ru(cod)⁺ + acac⁻ + e⁻", "eV": {"ωB97M-V": 7.62, "PBE0-D3(BJ)": 7.52, "r²SCAN-D4": 7.7, "B2GP-PLYP-D3(BJ)": 7.71}, "agreement": "They agree on its sign, and span 0.19 eV (2% of ωB97M-V's).", "of_which_eV": {"zero-point": -0.11, "spin–orbit": 0.0}}]}, {"parts": [{"species": "Ru(acac)", "name": "(acetylacetonato)ruthenium", "spins": {"Ru(acac)": "doublet", "Ru(acac)⁺": "triplet", "Ru(acac)⁻": "quintet"}, "in_ωB97M-V_eV": {"adiabatic ionisation energy": 6.54, "adiabatic electron affinity": 0.54}}, {"species": "cod", "name": "1,5-cyclooctadiene", "spins": {"cod": "singlet", "cod⁺": "doublet"}, "in_ωB97M-V_eV": {"adiabatic ionisation energy": 8.54}, "notes": ["No form of cod⁻ was found that holds its electron and lies less than 1 eV above cod, in ωB97X-D3(BJ) and without zero-point energy."]}], "thresholds": [{"bond dissociation energy at 0 K": "Ru(acac)(cod) → Ru(acac) + cod", "eV": {"ωB97M-V": 3.69, "PBE0-D3(BJ)": 3.95, "r²SCAN-D4": 4.2, "B2GP-PLYP-D3(BJ)": 4.23}, "agreement": "They agree on its sign, and span 0.54 eV (15% of ωB97M-V's).", "of_which_eV": {"zero-point": -0.07, "spin–orbit": -0.06}}, {"dissociative ionisation": "e⁻ + Ru(acac)(cod) → Ru(acac)⁺ + cod + 2 e⁻", "eV": {"ωB97M-V": 10.22, "PBE0-D3(BJ)": 10.35, "r²SCAN-D4": 10.58, "B2GP-PLYP-D3(BJ)": 10.72}, "agreement": "They agree on its sign, and span 0.50 eV (5% of ωB97M-V's).", "of_which_eV": {"zero-point": -0.08, "spin–orbit": -0.05}, "dissociation_energy_of_Ru(acac)(cod)⁺_into_these_in_ωB97M-V_eV": 3.74}, {"dissociative ionisation": "e⁻ + Ru(acac)(cod) → Ru(acac) + cod⁺ + 2 e⁻", "eV": {"ωB97M-V": 12.22, "PBE0-D3(BJ)": 12.29, "r²SCAN-D4": 12.45, "B2GP-PLYP-D3(BJ)": 12.75}, "agreement": "They agree on its sign, and span 0.53 eV (4% of ωB97M-V's).", "of_which_eV": {"zero-point": -0.13, "spin–orbit": -0.06}, "dissociation_energy_of_Ru(acac)(cod)⁺_into_these_in_ωB97M-V_eV": 5.74}, {"dissociative attachment": "e⁻ + Ru(acac)(cod) → Ru(acac)⁻ + cod", "eV": {"ωB97M-V": 3.14, "PBE0-D3(BJ)": 3.25, "r²SCAN-D4": 3.39, "B2GP-PLYP-D3(BJ)": 3.54}, "agreement": "They agree on its sign, and span 0.40 eV (13% of ωB97M-V's).", "of_which_eV": {"zero-point": -0.13, "spin–orbit": -0.02}, "dissociation_energy_of_Ru(acac)(cod)⁻_into_these_in_ωB97M-V_eV": 4.22}, {"ion pair": "e⁻ + Ru(acac)(cod) → Ru(acac)⁻ + cod⁺ + e⁻", "eV": {"ωB97M-V": 11.68, "PBE0-D3(BJ)": 11.59, "r²SCAN-D4": 11.64, "B2GP-PLYP-D3(BJ)": 12.06}, "agreement": "They agree on its sign, and span 0.47 eV (4% of ωB97M-V's).", "of_which_eV": {"zero-point": -0.19, "spin–orbit": -0.02}}]}], "notes": ["In ωB97M-V the lowest dissociative ionisation here is e⁻ + Ru(acac)(cod) → Ru(acac)⁺ + cod + 2 e⁻, at 10.22 eV. Another is lower in PBE0-D3(BJ), r²SCAN-D4 and B2GP-PLYP-D3(BJ).", "In ωB97M-V the lowest dissociative attachment here is e⁻ + Ru(acac)(cod) → Ru(cod) + acac⁻, at 1.55 eV. It's the lowest in the other methods too."]}, "structures": [{"species": "Ru(acac)(cod)", "spin": "doublet", "⟨S²⟩_in_ωB97M-V": 0.76, "in_ωB97X-D3(BJ)": {"parts": [{"part": "Ru", "count": 1, "Hirshfeld_charge_e": 0.45, "Hirshfeld_spin": 0.96}, {"part": "acac", "count": 1, "distances_Å": {"Ru–O": [2.07, 2.07]}, "Hirshfeld_charge_e": -0.26, "Hirshfeld_spin": 0.02}, {"part": "cod", "count": 1, "distances_Å": {"Ru–C": [2.094, 2.094, 2.104, 2.104]}, "Hirshfeld_charge_e": -0.19, "Hirshfeld_spin": 0.02}], "angles_degrees": {"O–Ru–O": [90], "O–Ru–cod": [135]}, "zero_point_energy_eV": 8.127, "atoms_Å": "Ru 0.000 0.000 0.000; C -2.322 3.424 1.384; C -2.028 2.042 0.845; O -0.792 1.773 0.719; C -3.102 1.185 0.539; C -2.997 -0.122 0.029; C -4.260 -0.909 -0.239; O -1.918 -0.738 -0.245; H -3.398 3.622 1.480; H -1.871 4.172 0.713; H -1.839 3.535 2.367; H -4.107 1.570 0.713; H -5.171 -0.346 0.005; H -4.234 -1.838 0.350; H -4.282 -1.198 -1.301; C 2.482 -0.782 1.491; C 2.199 -2.022 0.621; C 0.844 -1.926 -0.077; C 0.677 -1.416 -1.386; C 1.805 -0.854 -2.239; C 2.669 0.164 -1.471; C 1.864 0.892 -0.396; C 1.805 0.468 0.953; H 3.571 -0.620 1.604; H 2.095 -0.958 2.508; H 2.222 -2.926 1.250; H 2.992 -2.162 -0.129; H 0.078 -2.633 0.267; H -0.192 -1.782 -1.948; H 2.428 -1.670 -2.650; H 1.346 -0.356 -3.108; H 3.538 -0.330 -1.010; H 3.085 0.901 -2.175; H 1.685 1.960 -0.574; H 1.600 1.245 1.702"}}, {"species": "Ru(acac)(cod)⁺", "spin": "triplet", "⟨S²⟩_in_ωB97M-V": 2.01, "spins_relaxed": ["singlet", "triplet", "quintet"], "electronic_energies_of_other_low_spins_over_this_one_eV": {"singlet": {"ωB97M-V": 0.28, "PBE0-D3(BJ)": 0.41, "r²SCAN-D4": 0.41, "B2GP-PLYP-D3(BJ)": 0.29}}, "starts_relaxed": {"by the learned potential": 52, "by DFT": 6}, "in_ωB97X-D3(BJ)": {"parts": [{"part": "Ru", "count": 1, "Hirshfeld_charge_e": 0.64, "Hirshfeld_spin": 1.82}, {"part": "acac", "count": 1, "distances_Å": {"Ru–O": [1.984, 1.985]}, "Hirshfeld_charge_e": 0.01, "Hirshfeld_spin": 0.13}, {"part": "cod", "count": 1, "distances_Å": {"Ru–C": [2.185, 2.186, 2.2, 2.2]}, "Hirshfeld_charge_e": 0.35, "Hirshfeld_spin": 0.05}], "angles_degrees": {"O–Ru–O": [89], "O–Ru–cod": [135, 136]}, "zero_point_energy_eV": 8.143, "atoms_Å": "Ru 0.000 0.000 0.000; C -2.231 3.410 1.355; C -2.005 2.025 0.827; O -0.767 1.690 0.700; C -3.083 1.186 0.517; C -2.965 -0.121 0.024; C -4.181 -0.953 -0.256; O -1.843 -0.703 -0.222; H -3.298 3.656 1.430; H -1.732 4.135 0.693; H -1.764 3.498 2.348; H -4.087 1.575 0.678; H -5.110 -0.420 -0.022; H -4.128 -1.879 0.336; H -4.181 -1.243 -1.319; C 2.494 -0.812 1.500; C 2.272 -2.033 0.591; C 0.936 -1.986 -0.139; C 0.746 -1.479 -1.425; C 1.798 -0.809 -2.286; C 2.710 0.153 -1.504; C 1.974 0.888 -0.392; C 1.916 0.472 0.939; H 3.569 -0.669 1.709; H 2.019 -0.990 2.477; H 2.303 -2.947 1.202; H 3.081 -2.135 -0.144; H 0.149 -2.649 0.241; H -0.159 -1.805 -1.953; H 2.394 -1.581 -2.803; H 1.274 -0.254 -3.080; H 3.572 -0.376 -1.077; H 3.127 0.897 -2.197; H 1.731 1.941 -0.581; H 1.655 1.236 1.681"}}, {"species": "Ru(acac)(cod)⁻", "spin": "singlet", "spins_relaxed": ["singlet", "triplet"], "starts_relaxed": {"by the learned potential": 30, "by DFT": 3}, "in_ωB97X-D3(BJ)": {"parts": [{"part": "Ru", "count": 1, "Hirshfeld_charge_e": 0.3}, {"part": "acac", "count": 1, "distances_Å": {"Ru–O": [2.133, 2.133]}, "Hirshfeld_charge_e": -0.45}, {"part": "cod", "count": 1, "distances_Å": {"Ru–C": [2.053, 2.053, 2.072, 2.072]}, "Hirshfeld_charge_e": -0.85}], "angles_degrees": {"O–Ru–O": [88], "O–Ru–cod": [136]}, "zero_point_energy_eV": 8.025, "atoms_Å": "Ru 0.000 0.000 0.000; C -2.400 3.469 1.340; C -2.074 2.078 0.815; O -0.846 1.840 0.668; C -3.150 1.202 0.539; C -3.044 -0.124 0.060; C -4.330 -0.900 -0.189; O -1.985 -0.759 -0.186; H -3.480 3.642 1.458; H -1.985 4.218 0.647; H -1.900 3.609 2.312; H -4.157 1.587 0.711; H -5.234 -0.316 0.036; H -4.321 -1.812 0.429; H -4.354 -1.219 -1.243; C 2.480 -0.804 1.489; C 2.173 -2.042 0.622; C 0.812 -1.906 -0.063; C 0.670 -1.359 -1.385; C 1.835 -0.845 -2.222; C 2.675 0.190 -1.446; C 1.828 0.897 -0.385; C 1.755 0.432 0.973; H 3.577 -0.643 1.576; H 2.116 -0.991 2.515; H 2.191 -2.952 1.250; H 2.968 -2.192 -0.131; H 0.077 -2.674 0.227; H -0.161 -1.757 -1.991; H 2.475 -1.671 -2.603; H 1.403 -0.355 -3.114; H 3.548 -0.298 -0.977; H 3.096 0.931 -2.149; H 1.728 1.984 -0.533; H 1.606 1.206 1.745"}}], "notes_on_the_results": {"doubts": ["The quartet of Ru(acac) lies too close to its doublet to be sure of its spin."]}, "run_times": ["ωB97X-D3(BJ) relaxations of a neutral species, with its vibrations, and its single points in four functionals and with spin–orbit coupling, and its ions at that structure, its Hartree–Fock orbitals and its dipole in small fields, in PySCF (35 atoms): 3,700 s on 32 vCPUs (Intel Xeon).", "search over the ions' shapes, conformers and spins, with the learned potential OrbMol-v2, 5 runs (14 to 35 atoms): 56 to 412 s each on 4 vCPUs (AMD EPYC, Intel Xeon).", "ωB97X-D3(BJ) relaxations of a cation, with its vibrations, and its single points in four functionals and with spin–orbit coupling, in PySCF (35 atoms): 3,410 s on 32 vCPUs (AMD EPYC).", "ωB97X-D3(BJ) relaxations of an anion, with its vibrations, and its single points in four functionals and with spin–orbit coupling, in PySCF (35 atoms): 2,733 s on 32 vCPUs (AMD EPYC).", "ωB97X-D3(BJ) relaxations of a neutral species, with its vibrations, and its single points in four functionals and with spin–orbit coupling, and its ions at that structure, its Hartree–Fock orbitals and its dipole in small fields, in PySCF, 4 runs (14 to 21 atoms): 596 to 1,783 s each on 8 vCPUs (AMD EPYC, Intel Xeon).", "ωB97X-D3(BJ) relaxations of a cation, with its vibrations, and its single points in four functionals and with spin–orbit coupling, in PySCF, 4 runs (14 to 21 atoms): 431 to 1,918 s each on 8 vCPUs (AMD EPYC).", "ωB97X-D3(BJ) relaxations of an anion, with its vibrations, and its single points in four functionals and with spin–orbit coupling, in PySCF, 3 runs (14 to 21 atoms): 517 to 2,686 s each on 8 vCPUs (AMD EPYC, Intel Xeon).", "ωB97X-D3(BJ) relaxations of an anion, in PySCF (20 atoms): 167 s on 8 vCPUs (AMD EPYC)."]}